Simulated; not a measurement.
{"formula": "Ba3ScSb3", "space_group": "P2_1/c", "property": "Mössbauer parameters", "of": {"nucleus": "121Sb"}, "method": {"name": "r²SCAN+rVV10", "program": "dft", "known_error": "In our tests its isomer shifts missed 16 measured ones by 0.5 mm/s on average, and its quadrupole couplings missed 83 measured ones of various elements, three of them Sb's, by 10% in the median."}, "notes": ["The parameters are for atoms at rest. Velocities are for the γ ray of 37.13 keV. The coupling is eQVzz, for the ground level's tabulated quadrupole moment Q of −543 mb (Stone, IAEA, INDC(NDS)-0833, 2021). A site's number counts its element's sites in the structure's order.", "The isomer shift is against InSb, from the density at the nucleus by a straight line that is fitted to the measured shifts of 16 sites. In our tests that line put InSb itself at +0.47 mm/s, and not at zero. How well it ranks similar crystals hasn't been tested.", "Spin–orbit coupling is left out, which can move the gradients at and beside Sb. In our tests it moved some heavy elements' by next to nothing, and Bi's in Bi₂Se₃ by over half.", "The remaining notes are on the crystal's structure and ground state.", "The gap in r²SCAN+rVV10 is typically 20 to 30% too narrow, by our tests."], "values": {"sites": {"Sb1": {"isomer_shift_mm_per_s": 1.12, "quadrupole_coupling_mm_per_s": 4.38, "Vzz_1e21_V_per_m2": -9.98, "asymmetry": 0.09, "Vzz_axis": "towards a neighbouring Sc"}, "Sb2": {"isomer_shift_mm_per_s": 1.18, "quadrupole_coupling_mm_per_s": 2.74, "Vzz_1e21_V_per_m2": -6.24, "asymmetry": 0.7, "Vzz_axis": "along b"}, "Sb3": {"isomer_shift_mm_per_s": 1.16, "quadrupole_coupling_mm_per_s": -4.2, "Vzz_1e21_V_per_m2": 9.59, "asymmetry": 0.61, "Vzz_axis": "at 88° to its shortest bond (to Sc)"}}, "mean_isomer_shift_mm_per_s": 1.15}, "structure": {"cell": {"a": 9.746, "b": 8.628, "c": 13.705, "beta": 99.29}, "sites": [["Ba", "4e", 0.0961, 0.2357, 0.0835], ["Ba", "4e", 0.2156, 0.7381, 0.2232], ["Ba", "4e", 0.4028, 0.178, 0.8808], ["Sc", "4e", 0.3234, 0.5806, 0.9616], ["Sb", "4e", 0.1054, 0.074, 0.3415], ["Sb", "4e", 0.2462, 0.6113, 0.4932], ["Sb", "4e", 0.4367, 0.0774, 0.6385]], "relaxed_in": "r²SCAN+rVV10", "starting_structure": "a calculated one from the Alexandria database"}, "ground_state": {"method": "r²SCAN+rVV10", "program": "dft", "energy_above_hull_meV_per_atom": 0, "magnetic_order": "none"}, "notes_on_the_results": {"notes": ["By Löwdin's projections, Sb1's valence shell holds 1.57 s and 4.07 p electrons, of which the p orbital along the axis of Vzz holds 1.37 electrons, and the two across it 1.35 each on average; Sb2's valence shell holds 1.55 s and 4.08 p electrons, of which the p orbital along the axis of Vzz holds 1.37 electrons, and the two across it 1.35 each on average; Sb3's valence shell holds 1.58 s and 4.09 p electrons, of which the p orbital along the axis of Vzz holds 1.34 electrons, and the two across it 1.38 each on average. These counts move charge from anions to cations, so they compare only between sites with like neighbours, and to about 0.03 electron. In our tests an imbalance of under 0.2 electron followed the gradient poorly. In a few test crystals an s electron was worth about −19 mm/s of shift, and a p electron +1."]}, "run_times": {"this_property": ["r²SCAN+rVV10 single point with electric field gradients (28 atoms, 36 k-points): 32 s on 16 vCPUs (AMD EPYC).", "r²SCAN+rVV10 single point (28 atoms, 36 k-points): 53 s on 16 vCPUs (AMD EPYC).", "Together these used 23 vCPU-minutes."]}}